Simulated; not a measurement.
{"formula": "Ca4MgF10", "space_group": "I4/m", "property": "relaxed structure and formation energy", "method": {"name": "r²SCAN", "program": "dft", "known_error": "On oxides and halides in our tests, it missed measured formation enthalpies by 0.07 eV per atom and volumes by 1% on average. Its competing phases and elements may have used one too. Put on one zero, their energies agreed within 0.13 meV per atom in nine of ten, but about one magnetic run in fifty ended in another state."}, "notes": ["A learned potential took the relaxation's first steps, and DFT finished it. No distortion of lower symmetry was looked for, except any that an order of spins or orbitals brings, so the crystal may be unstable against one.", "The hull is built from a list of measured and predicted phases of these elements, in the same method. Most of those were relaxed by a learned potential and then loosely by DFT, which in a few left the potential's cell as it was.", "A label such as F1 counts that element's sites, in the structure's order.", "The formation energy is relative to fcc Ca, hcp Mg and F₂ molecules.", "Our list of phases has no other structure of this formula, so none was compared.", "The gap of a halide in r²SCAN is typically 25 to 35% too narrow, by our tests."], "structure": {"cell": {"a": 8.444, "c": 5.347}, "sites": [["Ca", "8h", 0.2028, 0.3992, 0], ["Mg", "2a", 0, 0, 0], ["F", "4d", 0, 0.5, 0.25], ["F", "16i", 0.0969, 0.1913, 0.2391]], "relaxed_in": "r²SCAN", "before_relaxation": {"source": "a calculated one from the Alexandria database", "space_group": "I4/m", "cell": {"a": 8.559, "c": 5.412}, "sites": [["Ca", "8h", 0.2028, 0.3991, 0], ["Mg", "2a", 0, 0, 0], ["F", "4d", 0, 0.5, 0.25], ["F", "16i", 0.097, 0.1914, 0.2393]]}}, "values": {"formation_energy_eV_per_atom": -4.107, "energy_above_hull_meV_per_atom": 55, "cohesive_energy_eV_per_atom": 5.36, "band_gap_eV": 7.74, "gap_is_direct": false, "least_direct_gap_eV": 7.93, "density_g_per_cm3": 3.26, "volume_Å3_per_atom": 12.71, "magnetic_order": "none", "dimensions_of_bonding": 3, "is_polar": false, "nearest_neighbours_Å": {"Mg–F": 2.22, "Ca–F": 2.32}, "neighbours": {"Ca": "8 F (2 at 2.32, 2 at 2.33 and 4 at 2.35 Å) [CaF₈ cube]", "Mg": "8 F at 2.22 Å [MgF₈ cube]", "F1": "4 Ca at 2.33 Å", "F2": "1 Mg at 2.22 Å and 3 Ca (1 at 2.32 and 2 at 2.35 Å)"}, "shortest_distances_of_other_pairs_Å": {"Ca–Ca": 3.75, "Ca–Mg": 3.76}, "lowest_mixture_of_other_formulas": [{"formula": "CaF2", "space_group": "Fm-3m", "share_of_atoms": 0.8, "formation_energy_eV_per_atom": -4.245, "structure_is_from": "the Materials Project"}, {"formula": "MgF2", "space_group": "P4_2/mnm", "share_of_atoms": 0.2, "formation_energy_eV_per_atom": -3.835, "structure_is_from": "the Materials Project"}], "energy_above_that_mixture_meV_per_atom": 55}, "notes_on_the_results": {"notes": ["Through its 8 F, Ca shares edges with 9 Ca and 3 Mg. Through its 8 F, Mg shares edges with 12 Ca.", "No moments survive from a start with parallel spins.", "The band gap is indirect, from the zone-boundary point k = (1, 0, 0) to Γ. The least direct gap lies at Γ. Here k is in the reciprocal axes of the conventional cell."]}, "run_times": {"relaxation_and_ground_state": ["The learned potential PET-MAD, first guess at the structure, which DFT may not use (15 atoms): 14 s on 4 vCPUs (AMD EPYC).", "r²SCAN single point, 2 runs (15 atoms): 10 s (45 k-points, spin-polarised) and 17 s (256 k-points) on 4 vCPUs (AMD EPYC).", "r²SCAN relaxation (15 atoms, 45 k-points, 5 steps): 11 s on 4 vCPUs (AMD EPYC).", "r²SCAN single point with band energies, 2 runs (15 atoms, 45 k-points): 8 s (bands at 11 k-points) and 15 s (bands at 62 k-points) on 4 vCPUs (AMD EPYC).", "Together these used 5.0 vCPU-minutes."]}}